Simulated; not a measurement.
{"film": "amorphous La₂Si₂O₇", "guest": "Sb", "charge": "+3", "method": "Plane-wave PAW DFT in our DFT code, at Γ, in fixed periodic cells with one added atom of the guest. Many starts were proposed by a learned potential, and r²SCAN found every structure here, with a cutoff of 330 eV, coarse grids and a held total spin. Energies are single points at those structures, with a free spin and the program's search for lower electronic states, in r²SCAN, r²SCAN+rVV10 and PBEsol at 570 eV, and in HSE06 and DD-PBE0 at 510 eV. (The cutoffs are smooth, and the program's warnings quote their upper ends, 10% higher.) Another method may prefer another site, spin or path than r²SCAN's. DD-PBE0 is PBE0 with 1/ε∞ of exact exchange, here 0.31. A full shell with a wide gap was tested for a magnetic state only in r²SCAN. There is no spin–orbit coupling, and no thermal or zero-point term. A cell's highest filled and lowest empty Kohn–Sham levels are given where they lie at the guest, shifted for its images, which can put them outside the gap.", "cells": "The film is modelled by 6 periodic cells, with no surface, which were chosen from 8 for a low energy, a wide gap and few dangling bonds. First the learned potential PET-MAD-S 1.6 quenched them from the melt at a median rate of about 70 K/ps, with springs to keep hot anions from pairing. r²SCAN, in an earlier build of our DFT code, then aged each by keeping whichever of over 100 local disturbances lowered it, and r²SCAN+rVV10 relaxed it to zero stress. This record uses 2 of them.", "check_against_measurements": "This film and charge haven't been checked. In the method's main check, which it missed, singly charged ions' barriers in SiO₂ and As₂Se₃ were about a quarter too low. Six looser comparisons were from 56% too low to 31% too high, and four disputed or doubtful measurements were missed by factors of 2 to 9.", "known_errors": "Cells' barriers scatter by a median 21% of their mean. A missed chain leaves a barrier too high, and a missed site too low. Searched twice as hard from another seed, 11 barriers under 2.8 eV moved by a mean of 7% (37% at worst). Higher ones are usually too high: 11 moved by a mean of 12% (39% at worst), mostly downwards. The RPA, at r²SCAN's structures, differed from 113 full shells' barriers by a mean of 4%, and VASP's r²SCAN from 14 barriers by 1%. In cells four times as large, 9 barriers at charge +1 moved by a mean of 1.4%, and 3 other saddles weren't found again. Real films have rarer and deeper traps, and other defects, than a few small cells do.", "film_alone": {"atoms_in_a_cell": {"La": 20, "O": 70, "Si": 20}, "density_g_per_cm3": 4.71, "r²SCAN_permittivity_at_Γ_as_a_median_of_three_cells": {"static": 13.55, "optical": 3.24}, "gap_at_Γ_eV": {"r²SCAN": 4.78, "r²SCAN+rVV10": 4.72, "PBEsol": 4.19, "HSE06": 6.01, "DD-PBE0": 7.32}}, "definitions": "A cell's barrier is the highest top on the lowest chain of hops found that takes the guest from its lowest site to a site at least 10 Å away, and counts from the lowest site. The search, in r²SCAN, pulled the guest from the low sites in many directions, ran elastic bands between some of them, converged the saddles that mattered, and relaxed to both sides of each. The other methods were run only at the first site and r²SCAN's one or two highest tops, so they can miss their own highest. It's that atom's own barrier, with no field and no other defect. The charge is the whole cell's, and the barrier has no correction for its images. The film's strain energy is that of its atoms as they stand, with the guest taken away, over the untouched film. Its lasting change compares the last site with the first, each emptied and relaxed. Two of the film's atoms count as bonded up to 0.33 Å over their covalent radii's sum, unless both are Si, Ge, B or P and they share two or more N, O or C neighbours. A bond is listed as broken or made only if their distance also changes by over 0.5 Å, and a metal's contacts with metals, Si or Ge aren't listed.", "this_charge's_mean_energy_over_the_stablest_at_mid-gap_eV": {"r²SCAN": 0.0, "HSE06": 0.0}, "mean_barrier_eV": {"r²SCAN": 3.79, "r²SCAN+rVV10": 3.77, "PBEsol": 3.48, "HSE06": 3.91, "DD-PBE0": 4.0}, "methods_spread_percent_of_r²SCAN's": 14, "methods_agree_on_the_cells'_order": true, "rates": {"about": "log₁₀ of the rate a second of such a move, from each method's mean barrier, with an assumed prefactor of 10¹³ a second, no field, and the film and the charge unchanged. An error of 0.2 eV is 1.5 powers of ten at 400 °C.", "100 °C": {"r²SCAN": -38.2, "r²SCAN+rVV10": -37.9, "PBEsol": -34.0, "HSE06": -39.8, "DD-PBE0": -41.0, "r²SCAN's_slowest_and_fastest_cells": [-38.3, -38.0]}, "400 °C": {"r²SCAN": -15.4, "r²SCAN+rVV10": -15.2, "PBEsol": -13.1, "HSE06": -16.3, "DD-PBE0": -16.9, "r²SCAN's_slowest_and_fastest_cells": [-15.4, -15.3]}}, "by_cell": {"cell 1": {"search": "7 paths that a learned potential proposed, 245 pulls and 7 bands met 187 sites and 46 converged saddles, in 14,933 force calls, of which the last 5,567 gained little or nothing.", "barrier_eV": {"r²SCAN": 3.8, "r²SCAN+rVV10": 3.78, "PBEsol": 3.33, "HSE06": 3.82, "DD-PBE0": 3.9}, "r²SCAN": {"lowest_site": {"film's_bonds_changed": {"broken": {"La–O": 4}, "made": {"La–O": 5}}, "neighbours_Å": "O 2.00, O 2.01, O 2.13, O 2.16, La 3.71", "guest's_Bader_charge_e": 2.01, "cell's_moment_μB": 0, "lowest_empty_level": {"over_the_film's_valence_edge_eV": 3.86, "share_on_the_guest": 0.32}, "film's_strain_energy_eV": 5.93, "atoms_within_3.6_Å_of_the_guest_xyz": "O -1.20 -0.24 1.58; O 1.59 0.82 0.91; O -0.57 2.05 0.16; O 1.07 -1.75 0.66; O -1.00 -2.97 -0.39; Si -2.85 -0.37 1.38; O -3.18 0.40 0.00; Si 0.12 -3.12 0.77; Si 3.23 0.52 0.77; O -0.22 1.57 -3.10; O 1.13 -0.75 -3.25; O 3.48 -0.15 -0.66; La 1.61 3.05 -0.95"}, "highest_top": {"distance_from_the_lowest_site_Å": 5.8, "film's_bonds_changed_since_then": {"broken": {"La–O": 13, "Si–O": 1}, "made": {"La–O": 14, "Si–O": 1}}, "neighbours_Å": "O 2.01, O 2.05, O 2.07", "guest's_Bader_charge_e": 1.9, "cell's_moment_μB": 0, "lowest_empty_level": {"over_the_film's_valence_edge_eV": 2.9, "share_on_the_guest": 0.4}, "film's_strain_energy_eV": 6.82, "atoms_within_3.6_Å_of_the_guest_xyz": "O 1.02 -0.45 -1.68; O -1.99 0.50 -0.15; O 0.41 1.91 -0.67; O 2.69 -0.22 0.33; O -1.28 -1.75 -1.79; Si -2.40 0.23 1.49; O -1.98 -1.31 1.73; Si 2.61 -0.62 -1.25; O -1.39 1.12 2.36; O 1.53 -0.45 2.69; La -1.50 0.58 -2.83; Si -0.63 3.20 -0.65; Si 2.69 -1.11 1.73; O 2.06 -2.55 1.40"}, "hops": [{"top_eV": 2.5, "neighbours_at_the_top_Å": "O 1.98, O 2.05, O 2.12, La 3.34", "next_site_eV": 1.27, "neighbours_there_Å": "O 1.92, O 2.06, O 2.07, O 2.53", "guest_moves_Å": 2.3, "film's_largest_move_Å": 1.9, "lesser_sites_passed": 2}, {"top_eV": 2.62, "neighbours_at_the_top_Å": "O 1.95, O 2.06, O 2.17, O 2.58, O 2.58", "next_site_eV": 1.69, "neighbours_there_Å": "O 1.91, O 2.03, O 2.15, O 2.64", "guest_moves_Å": 3.0, "film's_largest_move_Å": 1.2, "lesser_sites_passed": 2}, {"top_eV": 3.8, "neighbours_at_the_top_Å": "O 2.01, O 2.05, O 2.07", "next_site_eV": 1.48, "neighbours_there_Å": "O 1.98, O 2.00, O 2.10, O 2.31", "guest_moves_Å": 3.4, "film's_largest_move_Å": 2.3, "lesser_sites_passed": 4}, {"top_eV": 2.21, "top_is": "the highest point of a pull or a band, as no saddle converged", "neighbours_at_the_top_Å": "O 2.00, O 2.08, O 2.38, O 2.42, O 2.48", "next_site_eV": 1.03, "neighbours_there_Å": "O 1.97, O 2.02, O 2.18, O 2.29", "guest_moves_Å": 0.3, "film's_largest_move_Å": 1.1}, {"top_eV": 3.33, "neighbours_at_the_top_Å": "O 1.94, O 2.03, O 2.05", "next_site_eV": 1.15, "neighbours_there_Å": "O 1.91, O 1.98, O 2.03, O 2.62, La 3.29", "guest_moves_Å": 2.1, "film's_largest_move_Å": 2.6, "lesser_sites_passed": 3}, {"top_eV": 2.39, "neighbours_at_the_top_Å": "O 1.92, O 2.07, O 2.18", "next_site_eV": 1.59, "neighbours_there_Å": "O 1.90, O 1.99, O 2.18, O 2.46, O 2.54", "guest_moves_Å": 2.4, "film's_largest_move_Å": 2.2, "lesser_sites_passed": 1}], "film's_bonds_changed_at_the_end": {"broken": {"La–O": 37, "Si–O": 2}, "made": {"La–O": 34, "Si–O": 2}}, "lasting_change_in_the_film_eV": 1.33}}, "cell 2": {"search": "16 paths that a learned potential proposed, 753 pulls (14 of them drawing together atoms of the film that had lost a bond) and 22 bands met 447 sites and 124 converged saddles, in 42,287 force calls, of which the last 7,861 gained little or nothing. It had gone on from a lower site that was found after it first ended.", "barrier_eV": {"r²SCAN": 3.78, "r²SCAN+rVV10": 3.76, "PBEsol": 3.64, "HSE06": 3.99, "DD-PBE0": 4.09}, "r²SCAN": {"lowest_site": {"film's_bonds_changed": {"broken": {"La–O": 11, "Si–O": 1}, "made": {"La–O": 10, "Si–O": 1}}, "neighbours_Å": "O 2.05, O 2.06, O 2.09, O 2.23, O 2.31, La 3.43", "guest's_Bader_charge_e": 2.0, "cell's_moment_μB": 0, "highest_filled_level": {"over_the_film's_valence_edge_eV": 0.2, "share_on_the_guest": 0.28}, "film's_strain_energy_eV": 7.06, "atoms_within_3.6_Å_of_the_guest_xyz": "O -1.10 -0.41 -1.67; O -0.23 -1.86 0.86; O -1.88 0.18 0.91; O 0.66 0.67 2.03; O -0.72 2.18 -0.30; La -2.87 1.11 -1.29; O 2.99 1.16 0.93; Si 0.66 -2.62 2.02; Si 2.15 1.22 2.31; La 2.53 1.99 -1.20; Si -2.99 -0.96 1.47; O 2.96 -0.41 -1.96"}, "highest_top": {"distance_from_the_lowest_site_Å": 3.4, "film's_bonds_changed_since_then": {"broken": {"La–O": 15, "Si–O": 1}, "made": {"La–O": 13, "Si–O": 1}}, "neighbours_Å": "O 1.96, O 2.08, O 2.20, O 2.23", "guest's_Bader_charge_e": 1.93, "cell's_moment_μB": 0, "highest_filled_level": {"over_the_film's_valence_edge_eV": 0.23, "share_on_the_guest": 0.27}, "lowest_empty_level": {"over_the_film's_valence_edge_eV": 3.02, "share_on_the_guest": 0.35}, "film's_strain_energy_eV": 9.43, "atoms_within_3.6_Å_of_the_guest_xyz": "O 0.33 1.91 0.28; O -0.76 -0.85 1.74; O -2.03 0.82 -0.22; O 0.36 0.19 -2.20; O -0.60 -2.55 -0.63; Si 1.56 2.24 1.26; La -2.78 -1.48 -0.69; O 2.92 1.58 0.78; Si -2.55 2.18 0.66; La 1.25 -2.97 1.17; O 1.05 1.79 2.77"}, "hops": [{"top_eV": 1.97, "neighbours_at_the_top_Å": "O 1.95, O 2.08, O 2.10, O 2.19, O 2.54, La 3.35", "next_site_eV": 0.78, "neighbours_there_Å": "O 1.92, O 2.04, O 2.12, O 2.28, La 3.43", "guest_moves_Å": 0.4, "film's_largest_move_Å": 1.3}, {"top_eV": 2.82, "neighbours_at_the_top_Å": "O 2.03, O 2.05, O 2.10, O 2.31", "next_site_eV": 1.92, "neighbours_there_Å": "O 1.94, O 1.95, O 2.11, O 2.19, La 3.19", "guest_moves_Å": 2.6, "film's_largest_move_Å": 1.6, "lesser_sites_passed": 1}, {"top_eV": 3.78, "neighbours_at_the_top_Å": "O 1.96, O 2.08, O 2.20, O 2.23", "next_site_eV": 2.21, "neighbours_there_Å": "O 2.02, O 2.02, O 2.14, O 2.41, O 2.63", "guest_moves_Å": 4.6, "film's_largest_move_Å": 1.4, "lesser_sites_passed": 6}, {"top_eV": 2.74, "neighbours_at_the_top_Å": "O 1.99, O 2.04, O 2.22, O 2.60, O 2.61", "next_site_eV": 2.04, "neighbours_there_Å": "O 2.00, O 2.01, O 2.08, O 2.32, La 3.15", "guest_moves_Å": 1.9, "film's_largest_move_Å": 1.3, "lesser_sites_passed": 3}, {"top_eV": 2.77, "neighbours_at_the_top_Å": "O 2.01, O 2.09, O 2.15, O 2.55, O 2.56", "next_site_eV": 1.56, "neighbours_there_Å": "O 1.92, O 1.95, O 2.01, La 3.15", "guest_moves_Å": 2.1, "film's_largest_move_Å": 1.5, "lesser_sites_passed": 1}, {"top_eV": 2.87, "neighbours_at_the_top_Å": "O 1.86, O 1.89, La 3.11", "next_site_eV": 0.78, "neighbours_there_Å": "O 1.92, O 2.04, O 2.12, O 2.28, La 3.43", "guest_moves_Å": 2.4, "film's_largest_move_Å": 0.7}], "film's_bonds_changed_at_the_end": {"broken": {"La–O": 2, "Si–O": 1}, "made": {"La–O": 2, "Si–O": 1}}, "lasting_change_in_the_film_eV": -0.41}}}, "doubts": ["Some of these results are doubtful; see the notes after them."], "notes_on_the_results": {"doubts": ["In cell 1 the guest leaves the film damaged, so a lower way probably exists, which may be a collective one."]}, "run_times": ["further relaxations at one charge, in r²SCAN at the searches' cutoff, in our DFT code, 2 runs (111 atoms): 75 to 97 s each on one H100.", "a stretch of the search for hops, in r²SCAN at the searches' cutoff, in our DFT code, 6 runs (111 atoms): 428 to 2,332 s each on one H100.", "searches for saddles and their ends with a learned potential, and not DFT, 6 runs (111 atoms): 553 to 733 s each on one shared H100.", "saddles from proposed paths, in r²SCAN at the searches' cutoff, in our DFT code, 3 runs (111 atoms): 101 to 280 s each on one H100.", "bands that could complete a lower chain, in r²SCAN at the searches' cutoff, in our DFT code (111 atoms): 25 s on one H100.", "single points in r²SCAN, with the search for lower states, in our DFT code, 9 runs (110 to 111 atoms): 120 to 664 s each on 8 vCPUs (AMD EPYC 9755).", "single points in r²SCAN, then r²SCAN+rVV10, then PBEsol, with the search for lower states, in our DFT code, 4 runs (111 atoms): 116 to 139 s each on 8 vCPUs (AMD EPYC 9755).", "single points in HSE06, then DD-PBE0, with the search for lower states, in our DFT code, 4 runs (111 atoms): 16 to 29 s each on one H100.", "relaxations of the film with the guest taken out, in r²SCAN at the searches' cutoff, in our DFT code, 3 runs (110 atoms): 336 to 692 s each on 4 vCPUs (AMD EPYC 9755)."]}